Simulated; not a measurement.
{"formula": "Ag8TeBr6", "space_group": "R-3", "property": "electric field gradients and quadrupole couplings", "method": {"name": "r²SCAN+rVV10", "program": "dft", "known_error": "In our tests on 74 crystals, 83 quadrupole couplings of various elements lay typically 10% from the measured ones, and within 25% four times in five, though small ones can be far off."}, "notes": ["The gradients are for atoms at rest. Vzz is the tensor's principal value of largest size. A coupling is the size of eQVzz/h, for the isotope's tabulated quadrupole moment Q (Stone, IAEA, INDC(NDS)-0833, 2021). A site's number counts its element's sites in the structure's order.", "Spin–orbit coupling is left out, which can move the gradients at and beside Te. In our tests it moved some heavy elements' by next to nothing, and Bi's in Bi₂Se₃ by over half.", "The remaining notes are on the crystal's structure and ground state.", "r²SCAN+rVV10 puts Cu's and Ag's filled d levels too high, so such a compound's gap is typically 1 to 2 eV too narrow, and can close."], "structure": {"cell": {"a": 11.229, "c": 10.097}, "sites": [["Ag", "6c", 0, 0, 0.2943], ["Ag", "18f", 0.051, 0.2399, 0.1453], ["Te", "3a", 0, 0, 0], ["Br", "18f", 0.0301, 0.2474, 0.648]], "relaxed_in": "r²SCAN+rVV10", "starting_structure": "a calculated one from the Alexandria database"}, "values": {"sites": {"Ag1": {"Vzz_1e21_V_per_m2": 3.65, "asymmetry": 0.0}, "Ag2": {"Vzz_1e21_V_per_m2": -4.99, "asymmetry": 0.56}, "Te": {"Vzz_1e21_V_per_m2": 22.1, "asymmetry": 0.0}, "Br": {"Vzz_1e21_V_per_m2": 13.5, "asymmetry": 0.5, "Vzz_axis": "towards a neighbouring Ag", "isotope": "79Br", "quadrupole_coupling_size_MHz": 101, "highest_NQR_line_MHz": 52.6}}}, "ground_state": {"method": "r²SCAN+rVV10", "program": "dft", "energy_above_hull_meV_per_atom": 42, "magnetic_order": "none"}, "notes_on_the_results": {"notes": ["By Löwdin's projections, Br's p orbital along the axis of Vzz holds 1.79 electrons, and the two across it 1.88 each on average. These counts move charge from anions to cations, so they compare only between sites with like neighbours, and to about 0.03 electron. In our tests an imbalance of under 0.2 electron followed the gradient poorly."]}, "run_times": {"this_property": ["r²SCAN+rVV10 single point with electric field gradients (15 atoms, 5×5×5 k-mesh): 11 s on 16 vCPUs (Intel Xeon).", "r²SCAN+rVV10 single point (15 atoms, 5×5×5 k-mesh): 15 s on 16 vCPUs (Intel Xeon).", "Together these used 6.9 vCPU-minutes."]}}